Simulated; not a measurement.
{"material": "amorphous SiO₂/largely crystalline HfO₂ with an oxide layer of 75% Ge and 25% In", "family": "dipole layers between amorphous silica and largely crystalline hafnia", "design": {"dopant": "In", "codopant": "Ge", "share": 75}, "added_cations_1e14_per_cm2": {"Ge": 5.44, "In": 1.81}, "method": "Learned potentials made this structure. NEP89 quenched the two films, and PET-MAD relaxed them, and then, with every mass set to 25 u, melted the middle of the stack at 5000 K, held it at 3200 K for 4.5 ps, cooled it to 1400 K in 9 ps and then to 100 K, and relaxed it. r²SCAN at 500 eV (PAW, Γ point, dipole correction) then relaxed it for up to 12 steps, towards 0.12 eV/Å. Atoms tagged 0 stayed where the potentials put them, and those tagged 2 moved as one body. The undoped stacks' and crystalline oxides' values were calculated beforehand in the DFT code, with the same PAW files. A threshold shift is the vacuum step of a blank, which is the same stack with a layer of HfO₂, less this stack's.", "check_against_measurements": "This method missed its check: for six elements, differences between mean shifts were 0.32 V off, where 0.25 was allowed and predicting no change gives 0.44. That supports a large change's direction, and not its size. The other quantities are unchecked. No measured shift was compared for Ge. No measured shift was compared for In.", "limits": "There is no silicon channel, gate metal or fixed charge, and the layer was put at the interface by hand. The potentials have no explicit long-range electrostatics. PET-MAD's energies favour large dipoles more than r²SCAN's do, so it probably exaggerates differences between layers. The slab's free faces can set its gap. The melt's height is fixed by an assumed volume for each oxide, which the added thickness mostly repeats.", "note": "This is one small glass. Its step scatters from glass to glass by 0.6 to 1.2 V, depending on the layer, so only the mean of many is a prediction. A state's shares are as the DFT code divides it among the atoms, and another division would give other shares.", "zero_of_the_shifts": "The blank only adds HfO₂ to HfO₂, which should shift nothing, yet its vacuum step lies 0.26 ± 0.05 V from that of the stack with no layer, for an unknown cause. So the zero of these shifts is unsure by about that much, and those from the blank were mostly more negative than the measured ones. This layer's mean shift is negative from the blank and positive from the stack with no layer, so the calculation doesn't show which way it moves a threshold.", "threshold_shift_of_all_cells_V": {"mean": -0.107, "standard_error": 0.071, "cells": 124, "mean_from_the_stack_with_no_layer": 0.168}, "r2SCAN": {"vacuum_step_hafnia_less_silica_eV": -0.577, "slab_gap_eV": 2.882, "highest_filled_state_shares": {"O": 0.95, "Si": 0.0, "Hf": 0.05, "Ge": 0.0, "In": 0.0}, "lowest_empty_state_shares": {"O": 0.56, "Si": 0.05, "Hf": 0.01, "Ge": 0.1, "In": 0.29}, "threshold_shift_V": -0.399, "largest_force_left_eV_per_angstrom": 0.098, "dopants": {"Ge": {"effective_coordination_number": 4.26, "oxygen_bond_angstrom": 1.797, "share_of_its_oxygens_on_Si": 0.43, "share_of_its_oxygens_on_Hf": 0.33}, "In": {"effective_coordination_number": 4.24, "oxygen_bond_angstrom": 2.093, "share_of_its_oxygens_on_Si": 0.62, "share_of_its_oxygens_on_Hf": 0.12}}, "Si_O_Si_bridges": 42, "oxygens_on_one_Si": 12, "O_O_bonds": 0}, "structure_from_the_learned_potentials": {"cell_angstrom": [10.5, 10.5, 29.0], "elements": "O O O O O O Si O Si Si Si O O O O O Si Si Si O O O O O O Si Si Si O O O Si O O O O Si O O O O Si O O O O Si Si O O Si Si O O Si O O O O O Si Si Si Si O O O Si O O O Si O O Hf O O Hf O Hf O O O Hf O Hf O O O O Hf O Hf Hf Hf Hf O O O O O O Hf O O O Hf O Hf O O O O Hf O O Hf Hf O O O Hf O O Hf O Hf O O O Hf Hf O O O Hf Hf O O O O Hf O O O O O O O Ge O O O Ge Ge O O In Ge O O Ge Ge O O In O", "tags": "10111001101101000101001001100010000101111001000010001111001111100101010121112212222122111221211121121122211112112222121221122112211122122111222111111111111111111111111", "positions_angstrom": [[5.951, 2.788, 12.071], [5.072, 6.774, 6.396], [0.939, 10.014, 18.266], [7.565, 2.363, 9.916], [0.398, 8.437, 11.79], [7.881, 7.636, 6.059], [1.552, 8.604, 6.401], [5.88, 8.719, 10.38], [4.192, 5.195, 9.731], [4.148, 9.952, 6.234], [9.354, 6.786, 15.748], [5.589, 4.306, 9.917], [2.979, 3.093, 6.303], [4.091, 1.275, 12.946], [3.766, 5.393, 8.126], [9.77, 1.144, 8.49], [4.413, 2.364, 6.534], [4.403, 8.216, 10.847], [8.202, 1.289, 8.894], [2.924, 4.428, 10.38], [1.189, 4.68, 7.885], [5.832, 3.13, 6.226], [1.279, 3.082, 14.964], [2.469, 7.542, 7.266], [9.342, 5.638, 5.338], [9.943, 7.516, 10.843], [3.668, 0.197, 11.832], [9.357, 4.074, 5.784], [6.7, 7.83, 8.25], [0.802, 9.751, 7.265], [8.615, 8.112, 10.124], [0.252, 5.694, 8.746], [4.373, 0.968, 5.686], [9.897, 6.681, 7.745], [2.63, 5.498, 5.803], [4.448, 6.598, 10.58], [3.447, 0.871, 8.688], [7.508, 1.528, 15.862], [0.609, 9.874, 9.822], [3.774, 3.868, 13.233], [9.382, 6.332, 11.765], [7.42, 2.819, 6.506], [1.883, 1.278, 8.504], [10.439, 4.086, 12.369], [0.444, 3.66, 5.696], [4.423, 2.023, 8.123], [1.805, 4.212, 6.428], [0.62, 0.262, 8.504], [5.24, 7.962, 16.411], [3.784, 10.035, 7.826], [9.432, 7.019, 6.205], [6.34, 7.835, 6.673], [2.845, 8.541, 10.33], [9.938, 4.649, 9.759], [7.237, 8.751, 9.501], [0.618, 6.843, 9.862], [8.34, 2.939, 5.098], [7.462, 1.465, 7.44], [2.275, 5.966, 13.627], [3.889, 0.687, 10.27], [4.897, 2.64, 13.289], [9.383, 4.797, 11.286], [8.856, 0.968, 15.29], [3.541, 6.37, 6.851], [8.438, 3.956, 7.182], [7.654, 10.302, 9.31], [2.795, 9.296, 5.528], [6.682, 3.443, 10.781], [5.598, 9.187, 6.108], [9.978, 7.37, 14.282], [0.24, 7.899, 5.662], [1.537, 9.286, 10.994], [7.829, 3.074, 21.884], [6.224, 6.587, 18.303], [2.366, 6.59, 19.771], [1.228, 8.329, 20.101], [7.828, 10.075, 21.884], [3.99, 1.32, 22.381], [9.159, 3.069, 18.298], [1.325, 6.569, 23.476], [7.873, 1.322, 23.841], [10.357, 6.571, 22.082], [10.356, 3.071, 22.084], [7.703, 3.056, 19.723], [2.62, 4.82, 23.852], [1.325, 3.069, 23.476], [3.763, 1.382, 20.193], [4.343, 9.235, 12.159], [8.978, 1.32, 20.232], [7.872, 4.821, 23.839], [6.58, 3.068, 23.47], [3.727, 8.328, 20.19], [9.242, 4.82, 22.368], [2.381, 3.142, 19.772], [5.031, 4.915, 18.413], [7.531, 10.062, 19.774], [0.179, 1.319, 23.897], [8.985, 4.829, 20.197], [10.027, 5.357, 16.129], [5.433, 1.318, 23.902], [10.024, 8.15, 16.514], [6.188, 10.117, 18.202], [1.326, 10.068, 23.477], [0.178, 4.82, 23.898], [2.579, 6.573, 21.895], [6.289, 2.838, 17.742], [10.256, 4.937, 18.469], [8.966, 8.293, 20.249], [5.006, 1.232, 18.541], [10.355, 10.069, 22.085], [3.727, 10.097, 18.275], [1.23, 1.45, 19.84], [5.103, 10.069, 22.089], [6.579, 6.568, 23.47], [2.62, 1.323, 23.853], [5.432, 8.318, 23.902], [5.029, 8.344, 18.415], [9.243, 1.32, 22.369], [1.204, 3.4, 17.821], [2.578, 3.074, 21.893], [7.83, 6.573, 21.883], [7.59, 6.573, 19.777], [3.746, 6.518, 18.313], [2.62, 8.322, 23.85], [3.992, 8.319, 22.379], [7.762, 6.882, 15.593], [10.278, 8.326, 18.647], [5.432, 4.819, 23.901], [7.872, 8.321, 23.838], [5.917, 4.893, 16.479], [2.363, 10.054, 19.746], [10.187, 1.181, 18.548], [0.178, 8.318, 23.898], [5.104, 3.069, 22.089], [3.7, 3.035, 18.071], [6.58, 10.068, 23.471], [9.243, 8.319, 22.368], [5.397, 2.687, 14.814], [6.447, 1.417, 19.951], [8.95, 10.054, 18.368], [5.104, 6.568, 22.087], [3.99, 4.819, 22.38], [2.578, 10.075, 21.894], [3.757, 4.74, 20.187], [1.117, 10.064, 14.673], [8.764, 9.925, 14.813], [3.267, 4.65, 16.032], [7.876, 4.025, 14.924], [9.779, 1.738, 14.158], [6.72, 3.196, 15.939], [2.056, 10.479, 11.956], [5.131, 6.175, 14.314], [6.453, 8.342, 19.982], [6.06, 6.572, 15.813], [1.01, 1.272, 15.228], [1.178, 4.771, 19.979], [2.509, 1.422, 16.224], [1.985, 4.656, 12.11], [2.46, 3.176, 16.578], [7.864, 4.333, 11.439], [0.961, 6.616, 18.287], [3.655, 5.274, 14.425], [10.249, 8.992, 14.892], [10.12, 1.115, 16.427], [6.461, 4.665, 19.825], [9.854, 3.891, 14.525], [8.954, 6.576, 18.296]]}, "structure_after_r2SCAN": {"cell_angstrom": [10.5, 10.5, 29.0], "elements": "O O O O O O Si O Si Si Si O O O O O Si Si Si O O O O O O Si Si Si O O O Si O O O O Si O O O O Si O O O O Si Si O O Si Si O O Si O O O O O Si Si Si Si O O O Si O O O Si O O Hf O O Hf O Hf O O O Hf O Hf O O O O Hf O Hf Hf Hf Hf O O O O O O Hf O O O Hf O Hf O O O O Hf O O Hf Hf O O O Hf O O Hf O Hf O O O Hf Hf O O O Hf Hf O O O O Hf O O O O O O O Ge O O O Ge Ge O O In Ge O O Ge Ge O O In O", "tags": "10111001101101000101001001100010000101111001000010001111001111100101010121112212222122111221211121121122211112112222121221122112211122122111222111111111111111111111111", "positions_angstrom": [[6.008, 2.639, 11.975], [5.072, 6.774, 6.396], [1.218, 9.767, 18.006], [7.615, 2.395, 9.88], [0.382, 8.422, 11.78], [7.881, 7.636, 6.059], [1.552, 8.604, 6.401], [5.861, 8.67, 10.37], [4.181, 5.143, 9.721], [4.148, 9.952, 6.234], [9.573, 6.509, 15.598], [5.584, 4.271, 9.892], [2.979, 3.093, 6.303], [4.129, 1.154, 12.903], [3.766, 5.393, 8.126], [9.77, 1.144, 8.49], [4.413, 2.364, 6.534], [4.383, 8.149, 10.828], [8.202, 1.289, 8.894], [2.906, 4.362, 10.32], [1.189, 4.68, 7.885], [5.832, 3.13, 6.226], [1.448, 2.83, 14.688], [2.469, 7.542, 7.266], [9.342, 5.638, 5.338], [9.93, 7.496, 10.831], [3.679, 0.108, 11.795], [9.357, 4.074, 5.784], [6.7, 7.83, 8.25], [0.802, 9.751, 7.265], [8.61, 8.115, 10.117], [0.252, 5.694, 8.746], [4.373, 0.968, 5.686], [9.897, 6.681, 7.745], [2.63, 5.498, 5.803], [4.428, 6.54, 10.574], [3.447, 0.871, 8.688], [7.681, 1.258, 15.541], [0.6, 9.857, 9.807], [3.86, 3.733, 13.097], [9.369, 6.3, 11.72], [7.42, 2.819, 6.506], [1.883, 1.278, 8.504], [10.454, 4.012, 12.248], [0.444, 3.66, 5.696], [4.423, 2.023, 8.123], [1.805, 4.212, 6.428], [0.62, 0.262, 8.504], [5.485, 7.717, 16.177], [3.784, 10.035, 7.826], [9.432, 7.019, 6.205], [6.34, 7.835, 6.673], [2.827, 8.496, 10.299], [9.902, 4.652, 9.707], [7.227, 8.75, 9.509], [0.618, 6.839, 9.854], [8.34, 2.939, 5.098], [7.462, 1.465, 7.44], [2.454, 5.9, 13.488], [3.905, 0.636, 10.246], [4.959, 2.503, 13.194], [9.371, 4.77, 11.245], [9.044, 0.673, 15.02], [3.541, 6.37, 6.851], [8.438, 3.956, 7.182], [7.63, 10.308, 9.319], [2.795, 9.296, 5.528], [6.692, 3.426, 10.75], [5.598, 9.187, 6.108], [10.222, 7.04, 14.116], [0.24, 7.899, 5.662], [1.525, 9.251, 10.969], [8.136, 2.806, 21.616], [6.489, 6.326, 18.062], [2.635, 6.326, 19.509], [1.521, 8.074, 19.834], [8.135, 9.807, 21.616], [4.297, 1.052, 22.113], [9.396, 2.807, 18.024], [1.632, 6.301, 23.208], [8.179, 1.054, 23.573], [10.664, 6.303, 21.814], [10.663, 2.803, 21.816], [7.983, 2.79, 19.477], [2.926, 4.552, 23.584], [1.632, 2.801, 23.209], [4.059, 1.118, 19.927], [4.309, 9.137, 12.146], [9.278, 1.066, 19.964], [8.179, 4.554, 23.571], [6.886, 2.801, 23.203], [4.018, 8.067, 19.924], [9.549, 4.552, 22.1], [2.662, 2.863, 19.518], [5.299, 4.664, 18.195], [7.824, 9.806, 19.515], [0.486, 1.052, 23.629], [9.284, 4.577, 19.922], [10.239, 5.06, 15.939], [5.74, 1.051, 23.634], [10.241, 7.91, 16.29], [6.473, 9.853, 17.952], [1.632, 9.801, 23.209], [0.485, 4.553, 23.63], [2.886, 6.305, 21.627], [6.547, 2.576, 17.501], [10.525, 4.663, 18.204], [9.26, 8.016, 19.976], [5.293, 0.962, 18.284], [10.662, 9.801, 21.817], [4.005, 9.843, 18.011], [1.514, 1.183, 19.59], [5.41, 9.802, 21.821], [6.886, 6.3, 23.202], [2.927, 1.055, 23.585], [5.739, 8.05, 23.634], [5.313, 8.095, 18.182], [9.549, 1.052, 22.101], [1.422, 3.064, 17.561], [2.884, 2.806, 21.626], [8.137, 6.306, 21.616], [7.882, 6.31, 19.51], [4.012, 6.251, 18.063], [2.927, 8.054, 23.582], [4.299, 8.051, 22.111], [7.99, 6.604, 15.348], [10.566, 8.079, 18.39], [5.739, 4.551, 23.634], [8.178, 8.053, 23.57], [6.117, 4.644, 16.247], [2.646, 9.8, 19.483], [10.473, 0.94, 18.28], [0.485, 8.05, 23.631], [5.41, 2.802, 21.821], [3.94, 2.748, 17.778], [6.886, 9.8, 23.203], [9.55, 8.052, 22.1], [5.489, 2.496, 14.697], [6.737, 1.149, 19.694], [9.232, 9.809, 18.11], [5.411, 6.301, 21.819], [4.297, 4.551, 22.112], [2.884, 9.808, 21.626], [4.049, 4.454, 19.923], [1.312, 9.776, 14.454], [8.967, 9.626, 14.548], [3.396, 4.444, 15.836], [8.026, 3.761, 14.676], [9.956, 1.45, 13.878], [6.903, 2.935, 15.715], [2.06, 10.456, 11.901], [5.332, 5.948, 14.101], [6.75, 8.079, 19.725], [6.292, 6.32, 15.588], [1.198, 1.007, 14.936], [1.471, 4.492, 19.694], [2.713, 1.157, 15.902], [2.008, 4.51, 12.086], [2.689, 2.896, 16.316], [7.839, 4.349, 11.407], [1.221, 6.352, 18.036], [3.807, 5.146, 14.278], [10.453, 8.694, 14.644], [10.312, 0.852, 16.151], [6.759, 4.404, 19.57], [9.996, 3.592, 14.366], [9.209, 6.311, 17.982]]}, "run_times": ["melt and quench of 2 cells with the learned potential PET-MAD, 64 runs (167 atoms): 2,345 to 8,513 s each on 4 vCPUs (AMD EPYC, Intel Xeon).", "r²SCAN relaxation, 126 runs (167 atoms): 116 to 744 s each on 16 vCPUs (AMD EPYC, Intel Xeon).", "HSE06 single point, 4 runs (167 atoms): 436 to 985 s each on 16 vCPUs (AMD EPYC, Intel Xeon).", "r²SCAN relaxation (167 atoms): 988 s on 16 vCPUs (Intel Xeon)."]}